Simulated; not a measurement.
{"formula": "Ba3W2O9", "space_group": "R-3m", "property": "pair of antisites", "of": {"defect": "Ba and W on each other's sites", "ends_as": "another defect, in which an exchanged atom lies far from the site that it was given", "charge": 0}, "method": {"name": "r²SCAN supercell, relaxed in a fixed cell", "program": "dft", "known_error": "It wasn't checked against measurement; in our tests larger cells changed it by up to 0.52 eV, and may change it by more where the two atoms aren't neighbours or leave their sites."}, "notes": ["Two nearby atoms of unlike elements, from among Ba and W, were exchanged in a supercell of 84 atoms that repeats every 11.2 Å, and all atoms were relaxed in the fixed cell.", "Only the neutral defect was calculated, though in a crystal with a gap a charged one may cost less.", "An element's sites are numbered in the order in which the structure lists them.", "The values leave out spin–orbit coupling.", "The remaining notes are on the crystal's structure and ground state.", "In a wide-gap oxide of Ti, V, Nb, Ta, Mo or W, the gap in r²SCAN is typically 0 to 15% below the measured edge of absorption, by our tests."], "caution": "Some of these results are doubtful; see the notes after them.", "structure": {"cell": {"a": 5.742, "c": 20.9}, "sites": [["Ba", "3a", 0, 0, 0], ["Ba", "6c", 0, 0, 0.2122], ["W", "6c", 0, 0, 0.3944], ["O", "9e", 0.5, 0, 0], ["O", "18h", 0.1584, 0.8416, 0.5624]], "relaxed_in": "r²SCAN", "starting_structure": "a calculated one from the Open Quantum Materials Database"}, "values": {"energy_to_exchange_two_nearby_atoms_eV": 6.78}, "ground_state": {"method": "r²SCAN", "program": "dft", "energy_above_hull_meV_per_atom": 0, "magnetic_order": "none"}, "notes_on_the_results": {"notes": ["The cheapest pair is Ba2–W (3.54 Å), whose exchange takes 6.78 eV.", "The exchanged W ends 1.0 Å from the site that it was given, so the energy is that of what the swap turns into, and not of a plain pair of antisites. The distances that shorten by 0.4 Å or more, to under 3.6 Å, are 2 O–W from 2.89 to 1.78 Å, 1 Ba–O from 2.85 to 2.41 Å, 1 O–W from 2.89 to 2.05 Å, 3 O–W from 3.03 to 2.14 Å, 1 Ba–W from 4.17 to 3.54 Å, 1 W–W from 3.81 to 3.04 Å and 24 more, which may include new bonds. In all, 1 W, 1 Ba and 3 O move by 0.7 to 1.8 Å.", "The crystal's gap in r²SCAN is 3.16 eV, and the swap leaves 4.0 electrons in it, about 0.7 eV above the valence band, and 2.0 electrons in it, about 1.2 eV above the valence band. Further filled levels lie up to about 0.2 eV above the valence band.", "The swap is set against the supercell relaxed without it, which lies 0.02 eV under the undistorted crystal. A learned potential (PET-OMat) gave DFT its first guess. It also pushed the atoms around this pair to look for other minima, and the lowest that it reached in that way led DFT to the same energy as another starting structure. Further pairs were relaxed only with that potential, which puts Ba1–W (3.55 Å) and Ba2–W (3.81 Å) higher, though it can misrank them."]}, "run_times": {"this_property": ["The learned potential PET-OMat, relaxations of a supercell with an antisite pair (84 atoms, 3 defect positions): 1.9 min on 16 vCPUs (AMD EPYC).", "r²SCAN relaxation in a fixed cell, 3 runs (84 atoms, 8 k-points): from 48 s to 58 s (both of those: 8 steps) on 16 vCPUs (AMD EPYC), summing to 2.7 min.", "r²SCAN single point, 6 runs (84 atoms): from 44 s (18 k-points) to 64 s (8 k-points, spin-polarised) on 16 vCPUs (AMD EPYC), summing to 5.0 min.", "r²SCAN single point, 2 runs (14 atoms): 13 s (48 k-points) and 14 s (108 k-points) on 4 vCPUs (AMD EPYC).", "Together these used 2.6 vCPU-hours.", "Its runs, timed or not, include those on the perfect crystal."]}}